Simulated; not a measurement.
{"formula": "Sr2In3Sn2", "space_group": "C2/m", "property": "relaxed structure and formation energy", "method": {"name": "r²SCAN", "program": "dft", "known_error": "On alloys and other crystals with few anions or none in our tests, it missed measured formation enthalpies by 0.05 eV per atom and volumes by 1.5% on average. Its competing phases and elements may have used any of our builds. Put on one zero, their energies agreed within 0.13 meV per atom in nine of ten, but about one magnetic run in fifty ended in another state."}, "notes": ["A learned potential took the relaxation's first steps, and DFT finished it. No distortion of lower symmetry was looked for, except any that an order of spins or orbitals brings, so the crystal may be unstable against one.", "The values with spin–orbit coupling rest on a further run, with no atom moved. All the others leave it out.", "The hull is built from a list of measured and predicted phases of these elements, in the same method. Most of those were relaxed by a learned potential and then loosely by DFT, which in a few left the potential's cell as it was.", "The states at the Fermi level are averaged over about 0.1 eV.", "A label such as In1 counts that element's sites, in the structure's order.", "The formation energy is relative to fcc Sr (ferromagnetic in r²SCAN, unlike the real metal; the moments lower that metal by about 8 meV per Sr atom), tetragonal In and grey Sn.", "Our list of phases has no other structure of this formula, so none was compared.", "r²SCAN puts grey tin, the reference for Sn, about 0.1 eV per atom too far below white tin, the metal (against the real difference in Mehl et al., arXiv:2010.07168). So a metal's formation energy can be about 0.1 eV too high for each Sn atom, as our fit to measured intermetallics also finds, with a wide scatter. That changes its energy above the hull only where elemental Sn is a competing phase."], "structure": {"cell": {"a": 11.972, "b": 4.688, "c": 7.863, "beta": 107.71}, "sites": [["Sr", "4i", 0.3629, 0, 0.2169], ["In", "2a", 0, 0, 0], ["In", "4i", 0.1028, 0, 0.4313], ["Sn", "4i", 0.3355, 0, 0.7502]], "relaxed_in": "r²SCAN", "before_relaxation": {"source": "a calculated one from the Alexandria database", "space_group": "C2/m", "cell": {"a": 11.959, "b": 4.741, "c": 7.925, "beta": 107.79}, "sites": [["Sr", "4i", 0.3632, 0, 0.2177], ["In", "2a", 0, 0, 0], ["In", "4i", 0.105, 0, 0.4328], ["Sn", "4i", 0.3363, 0, 0.7546]]}}, "values": {"formation_energy_eV_per_atom": -0.506, "energy_above_hull_meV_per_atom": 43, "cohesive_energy_eV_per_atom": 2.98, "band_gap_eV": 0.0, "states_at_fermi_level_per_eV_per_atom": 0.28, "unenhanced_sommerfeld_coefficient_mJ_per_K2_per_mol_of_atoms": 0.66, "density_g_per_cm3": 5.98, "volume_Å3_per_atom": 30.03, "magnetic_order": "none", "formation_energy_with_spin_orbit_eV_per_atom": -0.509, "band_gap_with_spin_orbit_eV": 0.0, "states_at_fermi_level_with_spin_orbit_per_eV_per_atom": 0.28, "dimensions_of_bonding": 3, "is_polar": false, "nearest_neighbours_Å": {"In–Sn": 2.95, "In–In": 2.97, "Sr–Sn": 3.4}, "neighbours": {"Sr": "4 Sn (2 at 3.40, 1 at 3.54 and 1 at 3.58 Å) and 8 In at 3.55 to 4.16 Å", "In1": "2 In at 3.24 Å, 4 Sn at 3.30 Å and 6 Sr (4 at 3.58 and 2 at 4.16 Å)", "In2": "3 Sn (2 at 2.95 and 1 at 3.13 Å), 2 In at 2.97 and 3.24 Å and 5 Sr (2 at 3.55, 2 at 3.69 and 1 at 3.97 Å)", "Sn": "5 In (2 at 2.95, 1 at 3.13 and 2 at 3.30 Å) and 4 Sr (2 at 3.40, 1 at 3.54 and 1 at 3.58 Å)"}, "lowest_mixture_of_other_formulas": [{"formula": "SrInSn", "space_group": "P6_3/mmc", "share_of_atoms": 0.714, "formation_energy_eV_per_atom": -0.633, "structure_is_by_analogy": true}, {"formula": "SrIn4", "space_group": "I4/mmm", "share_of_atoms": 0.238, "formation_energy_eV_per_atom": -0.407, "structure_is_from": "the Materials Project"}, {"formula": "Sn", "share_of_atoms": 0.048}], "energy_above_that_mixture_meV_per_atom": 43}, "notes_on_the_results": {"notes": ["The relaxed crystal is itself among the listed phases, one from Alexandria.", "No moments survive from a start with parallel spins."]}, "run_times": {"relaxation_and_ground_state": ["The learned potential PET-MAD, first guess at the structure, which DFT may not use (7 atoms): 13 s on 4 vCPUs (AMD EPYC).", "r²SCAN single point, 3 runs (7 atoms): from 12 s (192 k-points, light settings) to 18 s (192 k-points, spin-polarised, light settings) on 4 vCPUs (AMD EPYC), summing to 43 s.", "r²SCAN single point (7 atoms, 480 k-points): 9 s on 16 vCPUs (AMD EPYC).", "r²SCAN relaxation (7 atoms, 192 k-points, 7 steps): 11 s on 16 vCPUs (AMD EPYC).", "r²SCAN single point with band energies (7 atoms, 240 k-points, bands at 282 k-points): 18 s on 16 vCPUs (AMD EPYC).", "r²SCAN single point with density of states (7 atoms, 100 k-points, 800-point k-mesh for the density of states): 14 s on 16 vCPUs (AMD EPYC).", "r²SCAN+SOC single point with density of states (7 atoms, 100 k-points, 800-point k-mesh for the density of states): 29 s on 16 vCPUs (AMD EPYC).", "Together these used 25 vCPU-minutes."]}}